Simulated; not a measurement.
{"material": "amorphous SiO₂/largely crystalline HfO₂ with an oxide layer of 75% Mg and 25% La", "family": "dipole layers between amorphous silica and largely crystalline hafnia", "design": {"dopant": "La", "codopant": "Mg", "share": 75}, "added_cations_1e14_per_cm2": {"La": 1.81, "Mg": 5.44}, "method": "Learned potentials made this structure. NEP89 quenched the two films, and PET-MAD relaxed them, and then, with every mass set to 25 u, melted the middle of the stack at 5000 K, held it at 3200 K for 4.5 ps, cooled it to 1400 K in 9 ps and then to 100 K, and relaxed it. r²SCAN at 500 eV (PAW, Γ point, dipole correction) then relaxed it for up to 12 steps, towards 0.12 eV/Å. Atoms tagged 0 stayed where the potentials put them, and those tagged 2 moved as one body. The undoped stacks' and crystalline oxides' values were calculated beforehand in the DFT code, with the same PAW files. A threshold shift is the vacuum step of a blank, which is the same stack with a layer of HfO₂, less this stack's.", "check_against_measurements": "This method missed its check: for six elements, differences between mean shifts were 0.32 V off, where 0.25 was allowed and predicting no change gives 0.44. That supports a large change's direction, and not its size. The other quantities are unchecked.", "limits": "There is no silicon channel, gate metal or fixed charge, and the layer was put at the interface by hand. The potentials have no explicit long-range electrostatics. PET-MAD's energies favour large dipoles more than r²SCAN's do, so it probably exaggerates differences between layers. The slab's free faces can set its gap. The melt's height is fixed by an assumed volume for each oxide, which the added thickness mostly repeats.", "note": "This is one small glass. Its step scatters from glass to glass by 0.6 to 1.2 V, depending on the layer, so only the mean of many is a prediction. A state's shares are as the DFT code divides it among the atoms, and another division would give other shares.", "zero_of_the_shifts": "The blank only adds HfO₂ to HfO₂, which should shift nothing, yet its vacuum step lies 0.26 ± 0.05 V from that of the stack with no layer, for an unknown cause. So the zero of these shifts is unsure by about that much, and those from the blank were mostly more negative than the measured ones.", "threshold_shift_of_all_cells_V": {"mean": -0.414, "standard_error": 0.083, "cells": 127, "mean_from_the_stack_with_no_layer": -0.152}, "r2SCAN": {"vacuum_step_hafnia_less_silica_eV": -1.361, "slab_gap_eV": 3.921, "highest_filled_state_shares": {"O": 0.93, "Si": 0.0, "Hf": 0.01, "Mg": 0.03, "La": 0.03}, "lowest_empty_state_shares": {"O": 0.4, "Si": 0.0, "Hf": 0.6, "Mg": 0.0, "La": 0.0}, "threshold_shift_V": -0.228, "largest_force_left_eV_per_angstrom": 0.029, "dopants": {"La": {"effective_coordination_number": 5.1, "oxygen_bond_angstrom": 2.417, "share_of_its_oxygens_on_Si": 0.7, "share_of_its_oxygens_on_Hf": 0.2}, "Mg": {"effective_coordination_number": 4.05, "oxygen_bond_angstrom": 2.008, "share_of_its_oxygens_on_Si": 0.71, "share_of_its_oxygens_on_Hf": 0.41}}, "Si_O_Si_bridges": 39, "oxygens_on_one_Si": 18, "O_O_bonds": 0}, "structure_from_the_learned_potentials": {"cell_angstrom": [10.5, 10.5, 28.0], "elements": "O Si O O Si O O O O O O O Si Si O O Si Si O O Si O O O O O O Si Si O Si Si O Si Si Si O Si O O O Si Si O O O O O Si Si O O Si Si O O O O O O Si O O O O Si O O O O Si O O O O Hf O O Hf O O O O O O O Hf O O O O O O Hf O O O O Hf O O O Hf Hf O O Hf Hf O O O O O O O O Hf O Hf O Hf Hf O Hf O Hf O Hf O Hf Hf O Hf O O Hf O Hf Hf O O Hf O Hf O O Mg Mg La Mg O O O O La O O Mg O Mg Mg", "tags": "11101010001001110000010010011111101100010101111100010010000101001011001012222211221111222121212211221211112221111112122212222121211121212221121111111111111111111", "positions_angstrom": [[2.71, 7.992, 10.554], [2.284, 8.304, 12.162], [8.651, 10.17, 13.474], [10.174, 3.996, 5.1], [6.027, 0.552, 15.863], [6.128, 1.006, 5.578], [3.084, 2.112, 9.377], [4.032, 7.667, 8.201], [0.287, 7.834, 7.416], [8.171, 8.088, 7.765], [5.59, 1.489, 10.008], [9.475, 1.37, 5.491], [5.433, 10.312, 6.472], [3.343, 3.758, 9.345], [0.239, 6.372, 10.644], [9.864, 8.687, 9.747], [9.619, 8.668, 8.166], [2.504, 10.096, 6.734], [2.319, 4.42, 5.478], [2.261, 8.677, 5.932], [0.765, 8.012, 5.871], [6.984, 7.111, 9.883], [1.303, 0.606, 6.361], [10.314, 9.224, 5.261], [8.675, 7.665, 11.819], [5.412, 8.695, 6.154], [7.575, 3.194, 5.402], [2.258, 3.498, 15.4], [4.044, 1.162, 10.306], [4.674, 3.951, 10.254], [7.026, 7.777, 11.406], [8.9, 0.908, 14.508], [10.18, 4.046, 9.694], [4.936, 7.294, 6.897], [4.956, 3.372, 11.786], [0.67, 4.803, 10.723], [6.409, 2.52, 7.704], [6.594, 1.3, 8.765], [6.242, 6.45, 7.344], [2.19, 4.595, 10.146], [8.523, 5.543, 8.324], [10.116, 7.796, 11.059], [10.264, 0.127, 6.145], [7.992, 1.17, 9.5], [0.732, 4.344, 12.264], [3.984, 1.852, 11.829], [6.172, 7.03, 12.557], [6.527, 9.307, 11.626], [9.132, 2.937, 5.808], [0.816, 5.0, 5.732], [6.099, 10.469, 7.955], [3.196, 9.469, 12.829], [6.217, 2.586, 6.079], [9.75, 4.507, 8.198], [0.636, 3.676, 15.659], [9.269, 3.171, 7.412], [0.504, 5.069, 7.33], [4.152, 6.164, 6.021], [0.719, 6.55, 5.168], [4.022, 10.056, 10.174], [3.755, 4.588, 6.251], [4.338, 4.483, 12.761], [2.544, 9.824, 8.326], [3.454, 4.271, 7.815], [0.637, 8.576, 12.068], [7.463, 6.754, 8.337], [8.993, 2.261, 13.629], [6.045, 9.696, 16.876], [3.888, 0.28, 6.331], [4.923, 3.544, 5.753], [3.37, 8.804, 9.292], [9.679, 10.195, 7.608], [3.532, 0.658, 19.091], [2.797, 2.403, 20.88], [0.071, 2.395, 21.075], [4.201, 7.644, 21.37], [2.829, 0.646, 22.831], [8.081, 0.647, 22.831], [0.028, 4.04, 17.616], [4.075, 7.647, 19.288], [0.065, 5.891, 21.079], [8.075, 4.146, 22.846], [9.178, 4.16, 19.288], [10.214, 0.616, 15.399], [3.132, 3.325, 16.811], [6.774, 4.184, 18.248], [9.448, 4.142, 21.37], [2.825, 4.143, 22.841], [0.39, 0.64, 22.89], [4.367, 5.909, 17.197], [2.788, 5.889, 20.883], [6.418, 2.942, 12.172], [8.038, 5.889, 20.885], [7.955, 5.932, 18.811], [8.047, 2.405, 20.885], [0.071, 9.39, 21.071], [1.01, 2.052, 17.935], [5.502, 1.938, 16.571], [1.538, 2.394, 22.463], [8.077, 7.642, 22.836], [4.078, 4.088, 19.165], [5.636, 7.649, 22.9], [5.441, 7.7, 16.652], [10.206, 0.62, 17.361], [7.596, 0.851, 15.523], [4.515, 7.388, 14.786], [4.201, 4.146, 21.37], [6.789, 2.397, 22.467], [5.317, 9.394, 21.078], [2.608, 2.354, 14.372], [1.07, 9.696, 17.845], [6.744, 7.537, 18.388], [9.247, 7.536, 19.225], [6.714, 0.733, 18.858], [1.518, 6.087, 17.105], [0.386, 7.643, 22.895], [5.187, 3.941, 16.951], [5.641, 0.646, 22.893], [9.453, 7.64, 21.367], [5.634, 4.146, 22.899], [7.626, 9.475, 18.673], [4.206, 0.648, 21.366], [2.825, 7.642, 22.838], [6.785, 5.895, 22.47], [5.322, 2.398, 21.077], [7.791, 2.373, 18.809], [5.314, 5.897, 21.084], [2.866, 9.214, 18.707], [2.795, 9.393, 20.882], [2.863, 5.941, 18.71], [0.17, 7.78, 17.65], [0.677, 7.92, 15.584], [1.537, 9.39, 22.462], [1.556, 7.592, 19.087], [8.047, 9.393, 20.883], [2.731, 2.542, 18.781], [0.383, 4.141, 22.896], [9.458, 0.642, 21.365], [6.787, 9.394, 22.464], [9.193, 0.63, 19.203], [9.051, 9.266, 17.262], [1.533, 5.89, 22.467], [3.337, 8.39, 16.851], [2.508, 7.015, 15.439], [6.096, 4.653, 15.392], [9.144, 5.66, 14.23], [5.15, 8.799, 13.318], [9.997, 3.95, 13.837], [9.097, 7.951, 14.382], [7.868, 5.44, 15.616], [1.503, 4.304, 18.962], [2.371, 6.998, 13.138], [2.66, 5.013, 14.852], [9.079, 2.514, 17.294], [7.627, 1.04, 11.724], [5.2, 0.106, 14.502], [7.111, 7.278, 15.611], [5.416, 5.763, 13.861], [9.208, 5.741, 17.21], [3.541, 0.867, 13.618], [2.503, 5.03, 12.884]]}, "structure_after_r2SCAN": {"cell_angstrom": [10.5, 10.5, 28.0], "elements": "O Si O O Si O O O O O O O Si Si O O Si Si O O Si O O O O O O Si Si O Si Si O Si Si Si O Si O O O Si Si O O O O O Si Si O O Si Si O O O O O O Si O O O O Si O O O O Si O O O O Hf O O Hf O O O O O O O Hf O O O O O O Hf O O O O Hf O O O Hf Hf O O Hf Hf O O O O O O O O Hf O Hf O Hf Hf O Hf O Hf O Hf O Hf Hf O Hf O O Hf O Hf Hf O O Hf O Hf O O Mg Mg La Mg O O O O La O O Mg O Mg Mg", "tags": "11101010001001110000010010011111101100010101111100010010000101001011001012222211221111222121212211221211112221111112122212222121211121212221121111111111111111111", "positions_angstrom": [[2.704, 7.93, 10.499], [2.321, 8.181, 12.111], [8.727, 9.963, 13.324], [10.174, 3.996, 5.1], [6.161, 0.295, 15.75], [6.128, 1.006, 5.578], [3.098, 2.072, 9.342], [4.032, 7.667, 8.201], [0.287, 7.834, 7.416], [8.171, 8.088, 7.765], [5.594, 1.438, 9.996], [9.475, 1.37, 5.491], [5.433, 10.312, 6.472], [3.382, 3.713, 9.321], [0.291, 6.313, 10.6], [9.908, 8.667, 9.743], [9.619, 8.668, 8.166], [2.504, 10.096, 6.734], [2.319, 4.42, 5.478], [2.261, 8.677, 5.932], [0.765, 8.012, 5.871], [6.969, 7.068, 9.858], [1.303, 0.606, 6.361], [10.314, 9.224, 5.261], [8.721, 7.561, 11.754], [5.412, 8.695, 6.154], [7.575, 3.194, 5.402], [2.355, 3.27, 15.216], [4.048, 1.115, 10.271], [4.736, 3.88, 10.188], [7.077, 7.696, 11.368], [9.02, 0.666, 14.375], [10.205, 4.004, 9.665], [4.936, 7.294, 6.897], [5.04, 3.28, 11.709], [0.708, 4.742, 10.682], [6.409, 2.52, 7.704], [6.594, 1.3, 8.765], [6.242, 6.45, 7.344], [2.249, 4.553, 10.15], [8.523, 5.543, 8.324], [10.164, 7.731, 11.021], [10.264, 0.127, 6.145], [8.004, 1.144, 9.465], [0.785, 4.218, 12.192], [4.034, 1.799, 11.787], [6.274, 6.907, 12.509], [6.539, 9.205, 11.579], [9.132, 2.937, 5.808], [0.816, 5.0, 5.732], [6.099, 10.469, 7.955], [3.255, 9.309, 12.791], [6.217, 2.586, 6.079], [9.75, 4.507, 8.198], [0.736, 3.424, 15.494], [9.269, 3.171, 7.412], [0.504, 5.069, 7.33], [4.152, 6.164, 6.021], [0.719, 6.55, 5.168], [4.018, 10.012, 10.173], [3.755, 4.588, 6.251], [4.435, 4.396, 12.673], [2.544, 9.824, 8.326], [3.454, 4.271, 7.815], [0.681, 8.472, 12.06], [7.463, 6.754, 8.337], [9.083, 2.05, 13.549], [6.164, 9.418, 16.717], [3.888, 0.28, 6.331], [4.923, 3.544, 5.753], [3.364, 8.783, 9.274], [9.679, 10.195, 7.608], [3.681, 0.351, 18.884], [2.964, 2.095, 20.66], [0.238, 2.086, 20.855], [4.368, 7.336, 21.15], [2.996, 0.338, 22.611], [8.248, 0.338, 22.611], [0.174, 3.74, 17.45], [4.227, 7.35, 19.055], [0.232, 5.583, 20.859], [8.242, 3.837, 22.626], [9.326, 3.861, 19.083], [10.354, 0.327, 15.212], [3.256, 3.073, 16.604], [6.924, 3.915, 18.053], [9.615, 3.833, 21.15], [2.992, 3.835, 22.621], [0.557, 0.332, 22.67], [4.462, 5.63, 16.992], [2.955, 5.581, 20.663], [6.509, 2.877, 12.098], [8.205, 5.581, 20.665], [8.088, 5.636, 18.608], [8.215, 2.097, 20.665], [0.239, 9.081, 20.851], [1.169, 1.745, 17.728], [5.654, 1.669, 16.493], [1.706, 2.086, 22.242], [8.245, 7.334, 22.616], [4.242, 3.782, 18.944], [5.803, 7.341, 22.68], [5.533, 7.429, 16.535], [10.352, 0.318, 17.172], [7.737, 0.582, 15.424], [4.617, 7.164, 14.652], [4.368, 3.837, 21.15], [6.957, 2.089, 22.247], [5.484, 9.086, 20.858], [2.679, 2.122, 14.198], [1.191, 9.394, 17.686], [6.882, 7.245, 18.229], [9.387, 7.246, 19.026], [6.87, 0.423, 18.703], [1.63, 5.792, 16.94], [0.553, 7.334, 22.675], [5.314, 3.677, 16.778], [5.808, 0.337, 22.673], [9.62, 7.332, 21.147], [5.801, 3.837, 22.679], [7.781, 9.168, 18.486], [4.374, 0.339, 21.146], [2.993, 7.334, 22.618], [6.952, 5.586, 22.25], [5.489, 2.09, 20.857], [7.916, 2.077, 18.595], [5.481, 5.589, 20.864], [2.985, 8.923, 18.511], [2.962, 9.084, 20.662], [2.985, 5.635, 18.51], [0.308, 7.472, 17.478], [0.784, 7.648, 15.432], [1.705, 9.082, 22.242], [1.698, 7.286, 18.914], [8.214, 9.084, 20.663], [2.893, 2.227, 18.558], [0.551, 3.833, 22.676], [9.625, 0.333, 21.145], [6.955, 9.086, 22.244], [9.337, 0.323, 18.992], [9.18, 8.957, 17.042], [1.701, 5.581, 22.246], [3.438, 8.136, 16.67], [2.615, 6.766, 15.266], [6.22, 4.36, 15.224], [9.237, 5.46, 14.071], [5.214, 8.622, 13.246], [10.085, 3.745, 13.708], [9.164, 7.745, 14.313], [7.991, 5.148, 15.453], [1.662, 3.978, 18.787], [2.44, 6.836, 13.02], [2.728, 4.784, 14.676], [9.225, 2.214, 17.106], [7.655, 0.927, 11.679], [5.316, -0.09, 14.391], [7.175, 6.959, 15.486], [5.583, 5.584, 13.757], [9.344, 5.454, 17.024], [3.653, 0.666, 13.508], [2.594, 4.884, 12.71]]}, "run_times": ["melt and quench of 2 cells with the learned potential PET-MAD, 64 runs (161 atoms): 1,964 to 5,217 s each on 4 vCPUs (AMD EPYC, Intel Xeon).", "r²SCAN relaxation, 127 runs (161 atoms): 102 to 968 s each on 16 vCPUs (AMD EPYC, Intel Xeon).", "HSE06 single point, 4 runs (161 atoms): 380 to 702 s each on 16 vCPUs (AMD EPYC, Intel Xeon)."]}